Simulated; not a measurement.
{"formula": "Rh3Au2Bi8", "space_group": "Cmmm", "property": "plasma frequency and Fermi velocity", "method": {"name": "r²SCAN+rVV10", "program": "The DFT code and BoltzTraP2 26.3.1", "known_error": "In our tests on 28 metals, its plasma frequencies missed the measured ones by 13% in the median and were mostly too high, most of all in the magnets Fe and FeSn, at 1.7 and 2.6 times the measured."}, "notes": ["BoltzTraP2 interpolated the bands from 2000 irreducible k-points. The sums over the Fermi surface are at 300 K, without spin–orbit coupling. The plasma frequency is Drude's, unscreened. All electrons are taken to have one mean free path λ, which isn't calculated. Correlations that make electrons heavier are left out."], "values": {"plasma_frequency_eV": 4.03, "rms_fermi_velocity_1e5_m_per_s": 5.36, "resistivity_times_mean_free_path_1e-16_ohm_m2": 18.0, "lowest_plasma_frequency_eV": 3.73, "highest_plasma_frequency_eV": 4.26, "resistivity_times_mean_free_path_along_best_axis_1e-16_ohm_m2": 17.3, "resistivity_times_mean_free_path_along_worst_axis_1e-16_ohm_m2": 19.0}, "structure": {"cell": {"a": 9.625, "b": 14.05, "c": 4.799}, "sites": [["Rh", "2a", 0, 0, 0], ["Rh", "4h", 0.2542, 0, 0.5], ["Au", "4i", 0, 0.2544, 0], ["Bi", "4j", 0, 0.1175, 0.5], ["Bi", "4j", 0, 0.3832, 0.5], ["Bi", "8p", 0.2472, 0.1162, 0]], "relaxed_in": "r²SCAN+rVV10", "starting_structure": "a calculated one from the Alexandria database"}, "ground_state": {"method": "r²SCAN+rVV10", "program": "dft", "energy_above_hull_meV_per_atom": 141, "magnetic_order": "none"}, "notes_on_the_results": {"notes": ["The plasma frequency is 4.26 eV along c, 4.09 along a and 3.73 along b, with a root mean square of 4.03. On their own k-mesh, these sums have 0.54 states per eV and atom at the Fermi level.", "The resistivity times λ is 17.3 × 10⁻¹⁶ Ω m² along c, 17.7 along a and 19.0 along b, with a harmonic mean of 18.0."]}, "run_times": {"this_property": ["r²SCAN+rVV10 single point with band energies, 10 runs (13 atoms, 128 k-points): from 17 s (bands at 48 k-points) to 82 s (bands at 1,000 k-points) on 16 vCPUs (Intel Xeon), summing to 8.5 min.", "BoltzTraP2, band interpolation and Boltzmann transport, 5 runs (13 atoms): from 5 s (7 bands, 48 irreducible k-points) to 22 s (8 bands, 2,000 irreducible k-points) on 4 vCPUs (AMD EPYC), summing to 47 s.", "Together these used 2.3 vCPU-hours."]}}